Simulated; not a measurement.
{"property": "binding energies and charge levels of a defect pair", "host": "bixbyite In₂O₃", "formula": "In2O3", "space_group": "Ia-3", "defect": "Mg on a site of In next to Zn on a site of In", "symbol": "Mg_In–Zn_In", "method": "The defects' values and the gaps are calculated by DFT, and not measured. The main ones are the hybrid HSE06's, with PBE0's and r²SCAN's beside them where those were obtained. The program is the DFT code (and for some runs version 0.2.0), a plane-wave PAW code, at 420 eV, with one mean-value k-point in each supercell. In every functional the cell is held at r²SCAN's lattice, and the host's sites and the distances between them are r²SCAN's. At each charge r²SCAN relaxed many starts in the small cell (sites, bonds made or broken, spins and random moves), and the best of those in the main cell. HSE06 then relaxed the best few at the charges that might be stable, with further starts where a carrier might settle on one atom. PBE0, whose gap is wider, relaxed HSE06's lowest states again. Charged cells have Kumagai and Oba's correction (Phys. Rev. B 89, 195205), by our own code, with the static permittivity. Band edges are the perfect crystal's in the same functional, a hybrid's from a coarse mesh plus r²SCAN's change to a fine one, and they aren't shifted to the measured gap. As a check of the size, r²SCAN's lowest structures were relaxed again in the large cell. There is no spin–orbit coupling, dispersion term or vibrational energy. Each run's spin is collinear and fixed. Open shells with no net spin were tried only on dangling bonds in a covalent crystal, or where some moments had turned over by themselves. Holes on separate anions were mostly tried only with parallel spins, so their net spin is undecided.", "known_error": "Against 60 measured levels of pairs, most of them in Si and none a deep one in an oxide, this method's HSE06 missed by 0.09 eV on average and by at most 0.42, so close levels or spins may be in the wrong order, and 14 of the 60 came out metastable or at or beyond a band's edge. Against 18 measured binding energies HSE06 missed by 0.21 eV on average and by at most 0.74, nearly always binding too strongly. Other functionals' values weren't checked against measurements. Levels in wide-gap oxides and nitrides are probably less sure, since they move with the share of exact exchange. The large cell moved about 95% of r²SCAN's levels and bindings by 0.09 eV or less, though it tends to move a layered host's further. Searching 61 defects again, with three times the random moves, found a lower state in HSE06 for 5 of them, by 0.2 to 0.5 eV, and at 7 of 183 stable charges.", "definitions": "The two parts are nearest neighbours of their kinds of site, and an interstitial lies beside its partner or on an atom beside it. A binding energy is the separate parts' energy less the pair's, so it's positive where they attract. At a fixed charge the parts share it in the cheapest way that their counted states allow, which may leave a hole (h⁺) or an electron (e⁻) to the crystal. At a given Fermi level each has its own stable charge, and electrons come and go at that level. A neutral defect is the lowest of its neutral state and its charged ones with their carriers given to the crystal, at the band's edge or self-trapped. Each charge has the lowest sites, shape and spin that were found for it, so a level may join states on unlike sites. Levels are thermodynamic. Stable charges, structures and unlabelled values are HSE06's. A level at or just beyond an edge is of a localised state, and may lie inside the real gap, above all where HSE06's is too narrow. Another functional's values are for the same charges, from its own valence band, and may lie outside its own gap. They're left out where no such state was obtained in it, or its lowest isn't counted. A state isn't counted if a carrier has over 30% of its weight spread on the far half of the atoms, so shallow, hydrogen-like levels are missing, and such a donor or acceptor shows as charged across the gap. Nor is one in which the host breaks down at an extreme charge, by joining its anions with more holes than the parts bring or by further atoms leaving their sites, though most that have a milder charge's shape do count, as do most pairs with v_O at +2. Such states weren't searched in full. A state's energy is its cell's less the perfect cell's, with its electrons exchanged at the valence band's top and no reservoir for its atoms. Its nearest atoms are in Å from its middle. An atom's moment is the spin in its share of the cell, which can be a neighbour's dangling bond's. A small v is a vacancy.", "notes_with_values_in_HSE06_unless_they_name_another_method": ["Some of these results are doubtful; see the notes after them."], "band_gap_eV": {"HSE06": 2.6, "PBE0": 3.3, "r2SCAN": 1.66}, "binding_energies": {"at_fixed_charge": [{"reaction": "Mg_In(0) + Zn_In(+1) → Mg_In–Zn_In(+1)", "doubt": "Undecided, since in HSE06 it would move by -1.0 eV with the rearranged states that aren't counted.", "binding_eV": {"HSE06": 1.51, "PBE0": 1.51, "r2SCAN": 0.94, "r2SCAN_in_the_large_cell": 0.97}}, {"reaction": "Mg_In(0) + Zn_In(0) → Mg_In–Zn_In(0)", "doubt": "Undecided, since in HSE06 it would move by -0.8 eV with the rearranged states that aren't counted.", "binding_eV": {"HSE06": 1.51, "PBE0": 1.53, "r2SCAN": 0.72, "r2SCAN_in_the_large_cell": 0.74}}, {"reaction": "Mg_In(-1) + Zn_In(-1) → Mg_In–Zn_In(-2)", "binding_eV": {"HSE06": -0.37, "PBE0": -0.37, "r2SCAN": -0.38, "r2SCAN_in_the_large_cell": -0.37}}], "by_fermi_level_in_HSE06": [{"fermi_level": "the host's own trapped hole's", "reaction": "Mg_In(+1) + Zn_In(+1) + e⁻ → Mg_In–Zn_In(+1)", "doubt": "Undecided, since in HSE06 it would move by -3.1 eV with the rearranged states that aren't counted.", "binding_eV": {"HSE06": 1.26}}, {"fermi_level": "mid-gap", "reaction": "Mg_In(-1) + Zn_In(-1) → Mg_In–Zn_In(0) + 2 e⁻", "binding_eV": {"HSE06": 0.48}}, {"fermi_level": "the conduction band's bottom", "reaction": "Mg_In(-1) + Zn_In(-1) → Mg_In–Zn_In(-2)", "binding_eV": {"HSE06": -0.37}}], "between_neutral_defects_in_HSE06": {"binding_eV": {"HSE06": 1.51}, "with_their_carriers_in_the_crystal": []}}, "stable_charges_in_HSE06": [1, 0, -2], "charge_transition_levels": [{"transition": "(+1/0)", "above_valence_band_eV": {"HSE06": 0.6, "PBE0": 0.98, "r2SCAN": 0.23, "r2SCAN_in_the_large_cell": 0.24}, "below_conduction_band_in_HSE06_eV": 2.01}, {"transition": "(0/-2)", "above_valence_band_eV": {"HSE06": 1.73, "PBE0": 2.11, "r2SCAN": 0.92, "r2SCAN_in_the_large_cell": 0.92}, "below_conduction_band_in_HSE06_eV": 0.88}], "levels_of_metastable_charges_between": [{"transition": "(0/-1)", "above_valence_band_eV": {"HSE06": 2.02, "r2SCAN": 0.9}, "below_conduction_band_in_HSE06_eV": 0.58}, {"transition": "(-1/-2)", "above_valence_band_eV": {"HSE06": 1.43, "r2SCAN": 0.95}, "below_conduction_band_in_HSE06_eV": 1.17}], "parts_alone": {"Mg_In": {"stable_charges_in_HSE06": [1, 0, -1], "charge_transition_levels": [{"transition": "(+1/0)", "above_valence_band_eV": {"HSE06": 0.36, "PBE0": 0.74, "r2SCAN": -0.05, "r2SCAN_in_the_large_cell": -0.04}, "below_conduction_band_in_HSE06_eV": 2.25}, {"transition": "(0/-1)", "above_valence_band_eV": {"HSE06": 0.76, "PBE0": 1.14, "r2SCAN": 0.22, "r2SCAN_in_the_large_cell": 0.22}, "below_conduction_band_in_HSE06_eV": 1.84}]}, "Zn_In": {"stable_charges_in_HSE06": [1, 0, -1], "charge_transition_levels": [{"transition": "(+1/0)", "above_valence_band_eV": {"HSE06": 0.6, "PBE0": 0.99, "r2SCAN": 0.01, "r2SCAN_in_the_large_cell": 0.01}, "below_conduction_band_in_HSE06_eV": 2.0}, {"transition": "(0/-1)", "above_valence_band_eV": {"HSE06": 0.81, "PBE0": 1.18, "r2SCAN": 0.52, "r2SCAN_in_the_large_cell": 0.52}, "below_conduction_band_in_HSE06_eV": 1.79}]}}, "states": [{"method": "HSE06", "charge": 1, "stable_for_fermi_levels_eV": [0.0, 0.6], "net_spin_μB": 1, "structure": "One Zn lies on a 6-fold site of In, with 4 O at 1.98 to 2.12 Å. One Mg lies on a 6-fold site of In, with 6 O at 2.05 to 2.13 Å. Those two atoms are 3.45 Å apart. Of the host's other atoms, these have drawn together: O–O from 2.96 to 1.48 Å. Of the host's other atoms, these have drawn apart: In–O from 2.23 to 3.04 Å. Its largest moments, in μB, are 0.81 on O.", "energy_eV": {"HSE06": 5961.592}, "of_which_Kumagai_Oba_correction_eV": -0.016, "nearest_atoms": ["Zn -1.18 -1.23 -0.25", "Mg 1.18 1.23 0.25", "O -2.47 -2.25 0.84", "O -2.40 -0.23 -1.45", "O -0.24 -0.03 1.12", "O 0.73 0.76 -1.69", "O 2.60 2.47 1.16", "O -0.22 -2.43 -1.72", "O 2.54 -0.29 0.85", "O 1.72 1.86 -1.71", "O -0.14 2.80 0.83", "O 0.34 -2.89 1.01"], "next_state_found": {"method": "HSE06", "higher_by_eV": {"HSE06": 0.1}, "net_spin_μB": 1, "structure": "One Zn lies on a 6-fold site of In, with 5 O at 1.98 to 2.26 Å. One Mg lies on a 6-fold site of In, with 6 O at 2.05 to 2.12 Å. Those two atoms are 3.64 Å apart. Of the host's other atoms, these have drawn together: O–O from 2.96 to 1.48 Å. Of the host's other atoms, these have drawn apart: In–O from 2.23 to 3.05 Å. Its largest moments, in μB, are 0.65 on O, 0.20 on O and 0.13 on O."}}, {"method": "HSE06", "charge": 0, "stable_for_fermi_levels_eV": [0.6, 1.73], "net_spin_μB": 0, "structure": "One Zn lies on a 6-fold site of In, with 5 O at 2.00 to 2.20 Å. One Mg lies on a 6-fold site of In, with 6 O at 2.04 to 2.14 Å. Those two atoms are 3.45 Å apart. Of the host's other atoms, these have drawn together: O–O from 2.96 to 1.48 Å. Of the host's other atoms, these have drawn apart: In–O from 2.23 to 3.05 Å.", "energy_eV": {"HSE06": 5962.189}, "of_which_Kumagai_Oba_correction_eV": 0, "nearest_atoms": ["Zn -1.13 -1.29 -0.22", "Mg 1.13 1.29 0.22", "O -2.60 -2.20 0.78", "O -0.27 0.09 1.11", "O 0.69 0.80 -1.73", "O -2.40 -0.22 -1.47", "O 2.57 2.52 1.12", "O 2.50 -0.24 0.79", "O 1.68 1.89 -1.75", "O -0.18 2.89 0.79", "O -0.25 -2.43 -1.88", "O 0.18 -2.68 0.88"], "next_state_found": {"method": "HSE06", "higher_by_eV": {"HSE06": 0.21}, "net_spin_μB": 0, "structure": "One Mg lies on a 6-fold site of In, with 5 O at 1.99 to 2.16 Å. One Zn lies 0.31 Å from a 6-fold site of In, with 6 O at 2.01 to 2.34 Å. Those two atoms are 3.45 Å apart. Of the host's other atoms, these have drawn together: O–O from 2.96 to 1.48 Å. Of the host's other atoms, these have drawn apart: In–O from 2.23 to 2.96 Å."}}, {"method": "HSE06", "charge": -1, "stable_for_fermi_levels_eV": null, "net_spin_μB": 1, "structure": "One Mg lies on a 6-fold site of In, with 6 O at 2.10 to 2.18 Å. One Zn lies on a 6-fold site of In, with 5 O at 2.01 to 2.24 Å. Those two atoms are 3.48 Å apart. Its largest moments, in μB, are 0.86 on O.", "energy_eV": {"HSE06": 5964.21}, "of_which_Kumagai_Oba_correction_eV": 0.291}, {"method": "HSE06", "charge": -2, "stable_for_fermi_levels_eV": [1.73, 2.6], "net_spin_μB": 0, "structure": "One Mg lies on a 6-fold site of In, with 6 O at 2.14 to 2.20 Å. One Zn lies on a 6-fold site of In, with 6 O at 2.04 to 2.33 Å. Those two atoms are 3.72 Å apart.", "energy_eV": {"HSE06": 5965.641}, "of_which_Kumagai_Oba_correction_eV": 0.867, "nearest_atoms": ["Mg 1.39 -0.01 1.24", "Zn -1.39 0.01 -1.24", "O 0.06 0.93 -0.15", "O 0.06 -0.97 -2.39", "O 0.02 -1.35 2.23", "O 2.37 -1.42 -0.07", "O 0.46 1.40 2.61", "O 2.82 1.33 0.31", "O 2.76 -0.96 2.68", "O -2.26 -1.36 0.29", "O -2.25 1.35 -2.85", "O -2.71 1.43 -0.06", "O -2.71 -1.44 -2.49"], "next_state_found": {"method": "HSE06", "higher_by_eV": {"HSE06": 0.09}, "net_spin_μB": 0, "structure": "One Mg lies on a 6-fold site of In, with 6 O at 2.11 to 2.21 Å. One Zn lies on a 6-fold site of In, with 6 O at 2.10 to 2.33 Å. Those two atoms are 3.22 Å apart."}}], "search": {"charges_tried": [-4, -3, -2, -1, 0, 1, 2], "r2SCAN_relaxations_in_the_small_cell": 404, "r2SCAN_relaxations_in_the_main_cell": 41, "HSE06_relaxations": 31}, "host_crystal": {"lattice": "relaxed in r²SCAN", "primitive_cell_Å": ["5.0785 5.0785 5.0785", "5.0785 -5.0785 -5.0785", "-5.0785 5.0785 -5.0785"], "atoms_Å": ["In 0.0000 0.0000 0.0000", "In 0.0000 5.0785 0.0000", "In 0.0000 0.0000 -5.0785", "In 5.0785 0.0000 0.0000", "In -2.1945 5.0785 -2.5393", "In 7.2731 0.0000 -2.5393", "In 2.1945 0.0000 -2.5393", "In 2.8840 5.0785 -2.5393", "In 2.5393 2.8840 0.0000", "In 2.5393 2.1945 -5.0785", "In 7.6178 2.1945 0.0000", "In -2.5393 2.8840 -5.0785", "In 0.0000 2.5393 -7.2731", "In 5.0785 2.5393 2.1945", "In 5.0785 2.5393 -2.8840", "In 0.0000 2.5393 -2.1945", "O 0.9685 1.4232 -3.7361", "O 4.1100 3.6553 -1.3424", "O -0.9685 3.6553 -3.7361", "O 6.0471 1.4232 -1.3424", "O 0.9685 8.7339 -1.3424", "O 4.1100 -3.6553 -3.7361", "O -0.9685 6.5017 -1.3424", "O 6.0471 -1.4232 -3.7361", "O 1.3424 6.0471 -3.6553", "O 3.7361 -0.9685 -1.4232", "O 1.3424 4.1100 -1.4232", "O 3.7361 0.9685 -3.6553", "O 3.7361 6.0471 3.6553", "O 1.3424 -0.9685 -8.7339", "O 3.7361 4.1100 1.4232", "O 1.3424 0.9685 -6.5017", "O 1.4232 6.4210 0.9685", "O 3.6553 -1.3424 -6.0471", "O 3.6553 6.4210 -0.9685", "O 1.4232 -1.3424 -4.1100", "O 3.6553 3.7361 -4.1100", "O 1.4232 1.3424 -0.9685", "O 1.4232 3.7361 -6.0471", "O 3.6553 1.3424 0.9685"], "static_permittivity_in_r2SCAN_xx_yy_zz": [10.5, 10.5, 10.5], "supercells": {"small": {"atoms": 80, "nearest_image_Å": 10.2}, "main": {"atoms": 160, "nearest_image_Å": 14.4, "matrix": [[-1, 1, 0], [-1, -1, -2], [-1, -2, -1]], "k_point": [-0.02, 0.52, -0.25]}, "large": {"atoms": 320, "nearest_image_Å": 17.6}}}, "notes_on_the_results": {"notes_with_values_in_HSE06_unless_they_name_another_method": ["Mg_In–Zn_In(+1) has more bonds between the host's anions than at -2, so its further holes may be held by the rearranged host as much as by the defect.", "Mg_In(+1) has a state in which atoms of the host have joined or left their sites to take the further holes, which isn't counted. It would lie under the less positive charges for a Fermi level below 1.19 eV. The state that is given lies 1.26 eV above it.", "Mg_In(+2) has a state in which atoms of the host have joined or left their sites to take the further holes, which isn't counted. It would lie under the less positive charges for a Fermi level below 0.95 eV.", "Zn_In(+1) has a state in which atoms of the host have joined or left their sites to take the further holes, which isn't counted. It would lie under the less positive charges for a Fermi level below 1.16 eV. The state that is given lies 0.91 eV above it.", "Zn_In(+2) has a state in which atoms of the host have joined or left their sites to take the further holes, which isn't counted. It would lie under the less positive charges for a Fermi level below 1.01 eV.", "In HSE06 the host traps a hole by itself, 0.11 eV from the band's edge, so a further one that a defect holds no more than 0.05 eV deeper isn't counted."]}, "run_times": ["search of many r²SCAN relaxations, four at a time, in the small cell, 9 runs (80 atoms): 595 to 2,864 s each on 16 vCPUs (AMD EPYC).", "r²SCAN relaxation, in the main cell, 42 runs: 64 to 381 s each on 8 vCPUs (AMD EPYC).", "HSE06 band edges, in the primitive cell (40 atoms): 15 s on 32 vCPUs (AMD EPYC).", "r²SCAN band edges, in the primitive cell, 2 runs (40 atoms): 7 to 12 s each on 32 vCPUs (AMD EPYC).", "HSE06 relaxation, in the main cell, 32 runs: 6 to 47 s each on one H100.", "r²SCAN relaxation, in the large cell: 54 s on 32 vCPUs (AMD EPYC).", "r²SCAN relaxation, in the large cell, 4 runs: 6 to 12 s each on one H100.", "PBE0 relaxation, in the main cell, 5 runs: 6 to 16 s each on one H100.", "PBE0 band edges, in the primitive cell (40 atoms): 12 s on 32 vCPUs (AMD EPYC)."]}